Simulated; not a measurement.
{"formula": "Ba3ZnNb2O9", "space_group": "P-3m1", "property": "band gap under pressure", "method": {"name": "r²SCAN, from cells of slightly less and more volume with the shape and atoms relaxed, at 0 K", "program": "dft", "known_error": "In our tests of r²SCAN on nine mostly stiff crystals without moments, the gap's dE/d ln V was on average 1.0 eV from the measured one and its dE/dP 7 meV per GPa, though a soft crystal's error per GPa can be many times that."}, "notes": ["The remaining notes are on the crystal's structure and ground state.", "In a wide-gap oxide of Ti, V, Nb, Ta, Mo or W, the gap in r²SCAN is typically 0 to 15% below the measured edge of absorption, by our tests."], "caution": "Some of these results are doubtful; see the notes after them.", "values": {"gap_slope_with_pressure_meV_per_GPa": null, "gap_slope_with_log_volume_eV": null, "least_direct_gap_slope_with_log_volume_eV": -2.36, "hydrostatic_bulk_modulus_GPa": 148}, "structure": {"cell": {"a": 5.789, "c": 7.11}, "sites": [["Ba", "1a", 0, 0, 0], ["Ba", "2d", "1/3", "2/3", 0.3352], ["Zn", "1b", 0, 0, 0.5], ["Nb", "2d", "1/3", "2/3", 0.8227], ["O", "3e", 0.5, 0, 0], ["O", "6i", 0.1722, 0.8278, 0.6757]], "relaxed_in": "r²SCAN", "starting_structure": "a calculated one from the Materials Project"}, "ground_state": {"method": "r²SCAN", "program": "dft", "energy_above_hull_meV_per_atom": 0, "band_gap_eV": 3.36, "magnetic_order": "none"}, "notes_on_the_results": {"notes": ["With 2% less and more volume (steps of 0.02 in ln V), and the shape and atoms relaxed, the pressure changes by +3.11 and −2.82 GPa, which is a bulk modulus of 148 GPa. Each 1% of volume changes a by 0.34% and c by 0.33%.", "The r²SCAN gap changes by +12 meV when squeezed and by −28 meV when stretched. Those make no single slope. The squeezed side alone gives a dE/d ln V of −0.62 eV and the stretched side −1.41, and neither counts as a result.", "The least direct gap changes by +47 meV when squeezed and by −47 meV when stretched, so its dE/d ln V is −2.36 eV and its dE/dP is 15.9 meV per GPa."]}, "run_times": {"this_property": ["r²SCAN relaxation in a fixed cell, 5 runs (15 atoms, 243 k-points): from 7 s (3 steps) to 11 s (5 steps) on 16 vCPUs (AMD EPYC), summing to 49 s.", "r²SCAN single point with band energies, 3 runs (15 atoms, 4×4×4 k-mesh, bands at 37 k-points): 12 to 13 s each on 4 vCPUs (AMD EPYC), summing to 38 s.", "Together these used 16 vCPU-minutes."]}}